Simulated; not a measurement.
{"film": "hydrogenated amorphous carbon (a-C:H) with 36% H", "gas": "O₂", "method": "Plane-wave PAW DFT in VASP 6.6.1, at Γ, in fixed periodic cells with one neutral molecule or atom of the gas. The learned potential PET-MAD-S 1.6, with D3, proposed the sites and paths, and chose the optimiser's steps. It knows no spin, so it was shown N₂ in place of O₂. The search can therefore miss places where O₂ takes an electron from the film or reacts with it. Any structure here was then relaxed on r²SCAN+rVV10's own forces, with a cutoff of 400 eV and VASP's standard PAW datasets for most non-metals. Those settings also gave the vibrations, and leave multiple bonds such as N₂'s about 1% too long. Energies are single points at those structures, with more accurate datasets and a cutoff of 600 eV, in r²SCAN+rVV10, rev-vdW-DF2, PBE0-D3(BJ) and r²SCAN. The last lacks long-range dispersion, and any of them may prefer another site or path than the first's. O₂ is held in its triplet. Energies have no zero-point or thermal term, unless they say so.", "cells": "The film is modelled by 5 periodic cells, with no surface, which were chosen from 12 for a low energy and a wide gap. Each was built from chosen groups, with no dangling bond, by Wooten, Winer and Weaire's bond switching on our own rough springs, at a chosen 1.75 g/cm³, so its chemistry is assumed, and a deposited film has more defects. The learned potential PET-MAD-S 1.6 then relaxed each, with or without a brief anneal, and kept whichever of 20 or more local disturbances lowered it, and r²SCAN+rVV10 relaxed it to zero stress. This case tried 5 of them, with their atoms relaxed again in VASP.", "check_against_measurements": "This case has no verdict of its own. r²SCAN+rVV10's medians, with zero-point energy, were compared with measurements by marks that were set beforehand. For He, Ne, H₂, O₂, Ar and N₂ in plain, melt-quenched amorphous SiO₂ they're 0.07 eV from silica glass's heats of solution on average, and five bind too strongly. That passes the mark of 0.1 eV, but is 64% of their mean size, so it shows little more than that they're small. SiO₂ of ordinary density that was built by bond switching does the same.", "known_errors": "These are in r²SCAN+rVV10, with percentages of the values' mean size. A case's cells scatter by 0.12 eV (33%) on average, as a standard deviation, so a median of five is itself rough. In cells of 22 films, nearly all of light elements, eight k-points, relaxing at the final settings, or single points in a second code (our DFT code) each moved the value by at most 0.006 eV (under 2%) on average, as did eight copies of the cell with one molecule, in the learned potential. A harder search from another seed found a site more than 0.05 eV lower in 1 of 30 cells, by 0.38 eV (57% of that one).", "film_alone": {"atoms_in_a_cell": {"C": 96, "H": 54}, "density_g_per_cm3": 1.79, "median_gap_at_Γ_eV": {"r²SCAN+rVV10": 2.04, "rev-vdW-DF2": 1.89, "PBE0-D3(BJ)": 3.52, "r²SCAN": 2.05}}, "definitions": "A cell's energy of solution is that of moving one molecule or atom from the vacuum to the lowest site found in that cell, and is negative where it binds. The gas has to stay whole, with no new covalent bond, though it may bind to a metal's ion, and H₂O, NH₃, HF and H₂ to any cation. The potential relaxed it from dozens of starts in each cell, and r²SCAN+rVV10 from the lowest few of those. A real film also has rare sites that cells so small lack, which could hold the first of a gas more tightly. The gas's vibrations are harmonic, with the film held. One whose force constant is negative or under 0.05 eV/Å² is listed as soft, and is raised to that wherever it's used. The film's strain energy is that of its atoms as they stand, with the gas taken away, minus the relaxed film's. Two of the film's atoms count as bonded up to 0.33 Å beyond their covalent radii's sum, but not a metal to a metal, Si or Ge, nor two cations that only share an edge. A bond is listed as broken or made only if their distance also changes by more than 0.5 Å.", "cells_with_a_value": 5, "doubts": ["Some of these results are doubtful; see the notes after them."], "free_gas_in_r²SCAN+rVV10": {"bonds_Å": [1.224], "wavenumbers_per_cm": [1640]}, "median_energy_of_solution_eV": {"r²SCAN+rVV10": -0.32, "rev-vdW-DF2": -0.33, "PBE0-D3(BJ)": -0.18, "r²SCAN": -0.09}, "methods_with_dispersion_agree": {"on_the_sign": true, "spread_eV": 0.15, "as_a_percent_of_r²SCAN+rVV10's": 47}, "r²SCAN+rVV10's_median_with_the_gas's_zero-point_energy_eV": -0.31, "by_cell": {"cell 1": {"energy_above_the_free_gas_eV": {"r²SCAN+rVV10": -0.28, "rev-vdW-DF2": -0.23, "PBE0-D3(BJ)": -0.07, "r²SCAN": -0.01}, "r²SCAN+rVV10": {"zero-point_energy_above_the_free_gas's_eV": 0.03, "gas's_wavenumbers_per_cm": [60, 80, 110, 140, 150, 1520], "gas's_bonds_Å": [1.233], "nearest_contacts_Å": "O···H 2.41, O···H 2.47, O···H 2.50, O···H 2.58, O···H 2.59, O···H 2.60", "gas's_Bader_charge": -0.11, "gas's_share_of_its_free_spin": 0.95, "from_its_centre_to_the_untouched_film's_nearest_atom_Å": 2.33, "film's_largest_move_Å": "H 0.12", "film's_strain_energy_eV": 0.01, "film's_bonds_changed": "none", "gas's_atoms_from_its_centre_Å": "O -0.25 -0.56 0.09; O 0.25 0.56 -0.09", "film's_atoms_within_4_Å_of_that_centre": "H -1.77 1.01 -1.34; H 0.31 -0.67 -2.43; H 1.73 -1.56 1.18; H 1.84 0.07 -2.09; H -0.31 1.08 -2.56; H -1.98 1.99 0.60; H -0.03 2.02 2.17; H -2.27 -1.55 -1.32; H -0.39 -2.96 0.80; C 0.27 0.09 3.09; H 1.93 2.08 1.28; C -0.36 1.25 2.85; C 1.34 -0.64 -2.77; H -1.25 -1.16 -2.65; H -1.00 -1.85 2.35; C 2.23 -1.17 2.06; C -2.83 0.81 -1.45; C 1.62 -0.36 2.93; H 3.04 1.89 -0.08; C -2.28 -1.39 -2.40; C -3.04 1.77 0.82; C -2.98 0.76 1.93; H 2.51 -2.62 -0.20; C -3.19 -0.56 1.94; C 2.76 2.55 0.75; C -3.62 1.24 -0.47; C 1.96 -1.99 -2.67; C -0.44 1.59 -3.52; C -0.22 -3.95 0.36"}}, "cell 2": {"energy_above_the_free_gas_eV": {"r²SCAN+rVV10": -0.38, "rev-vdW-DF2": -0.39, "PBE0-D3(BJ)": -0.18, "r²SCAN": -0.13}, "r²SCAN+rVV10": {"zero-point_energy_above_the_free_gas's_eV": 0.01, "gas's_wavenumbers_per_cm": ["soft", 50, 80, 90, 110, 1460], "gas's_bonds_Å": [1.238], "nearest_contacts_Å": "O···H 2.51, O···H 2.65, O···H 2.66, O···H 2.79, O···H 2.84, O···H 2.87", "gas's_Bader_charge": -0.12, "gas's_share_of_its_free_spin": 0.95, "from_its_centre_to_the_untouched_film's_nearest_atom_Å": 2.58, "film's_largest_move_Å": "H 0.02", "film's_strain_energy_eV": 0.0, "film's_bonds_changed": "none", "gas's_atoms_from_its_centre_Å": "O -0.08 0.24 0.57; O 0.08 -0.24 -0.57", "film's_atoms_within_4_Å_of_that_centre": "H 0.49 -2.50 0.42; H 0.32 2.09 -1.85; H 2.09 -1.70 0.81; H -2.72 0.49 -0.53; H -0.99 2.69 0.16; H 2.78 1.04 -0.63; C -2.86 -1.64 -0.08; C 1.00 -1.71 2.69; H 1.75 -0.83 -2.72; H -0.91 -3.06 -1.04; C -3.36 -0.22 0.04; C -2.39 -2.07 1.16; H -1.96 1.42 -2.36; H 1.66 2.95 -0.04; C 2.18 -2.05 1.85; C -3.17 0.07 1.55; C -2.60 -1.12 2.11; C 0.29 -3.55 0.64; H -0.52 0.37 3.56; C -0.16 -2.35 2.82; H 2.62 0.33 2.74; C 0.25 3.10 -2.29; C -1.12 3.70 -0.27; C 3.65 0.85 -1.26; H 1.70 0.73 -3.53"}}, "cell 3": {"energy_above_the_free_gas_eV": {"r²SCAN+rVV10": -0.32, "rev-vdW-DF2": -0.33, "PBE0-D3(BJ)": -0.2, "r²SCAN": -0.09}, "r²SCAN+rVV10": {"zero-point_energy_above_the_free_gas's_eV": 0.01, "gas's_wavenumbers_per_cm": [30, 50, 60, 70, 80, 1520], "gas's_bonds_Å": [1.231], "nearest_contacts_Å": "O···H 2.55, O···H 2.63, O···H 2.70, O···H 2.76, O···H 2.78, O···H 2.80", "gas's_Bader_charge": -0.06, "gas's_share_of_its_free_spin": 0.98, "from_its_centre_to_the_untouched_film's_nearest_atom_Å": 2.63, "film's_largest_move_Å": "H 0.04", "film's_strain_energy_eV": 0.0, "film's_bonds_changed": "none", "gas's_atoms_from_its_centre_Å": "O -0.59 -0.08 0.15; O 0.59 0.08 -0.15", "film's_atoms_within_4_Å_of_that_centre": "H 0.75 2.23 1.22; H -0.29 0.27 -2.76; H -1.88 1.23 -1.72; H 1.17 -2.65 -0.27; H 2.54 -1.10 1.30; H -2.19 2.20 0.08; H -1.82 -1.43 2.30; H -1.33 -2.72 1.24; H 2.82 2.09 -0.52; H 1.56 2.04 -2.46; C -0.07 1.14 -3.38; H -0.88 -0.54 3.41; H 2.40 -0.23 -2.70; C 1.48 2.89 1.67; H 0.38 -1.62 -3.30; H -0.15 3.27 -1.84; H 3.14 1.57 1.41; C 1.48 -3.49 0.38; C -1.89 -2.51 2.15; C 2.63 -1.94 1.99; H -2.64 0.53 2.77; C 1.67 -3.03 1.78; C -2.81 1.49 -2.24; H -3.09 1.80 1.56; H 2.67 0.30 2.86; H -3.02 -2.30 -1.06"}}, "cell 4": {"energy_above_the_free_gas_eV": {"r²SCAN+rVV10": -0.06, "rev-vdW-DF2": -0.07, "PBE0-D3(BJ)": 0.26, "r²SCAN": 0.26}, "r²SCAN+rVV10": {"zero-point_energy_above_the_free_gas's_eV": 0.03, "gas's_wavenumbers_per_cm": [50, 140, 160, 180, 220, 1440], "gas's_bonds_Å": [1.245], "nearest_contacts_Å": "O···H 2.18, O···H 2.22, O···H 2.36, O···C 2.70, O···C 2.73, O···C 2.75", "gas's_Bader_charge": -0.21, "gas's_share_of_its_free_spin": 0.9, "from_its_centre_to_the_untouched_film's_nearest_atom_Å": 2.17, "film's_largest_move_Å": "H 0.20", "film's_strain_energy_eV": 0.05, "film's_bonds_changed": "none", "gas's_atoms_from_its_centre_Å": "O 0.00 0.33 -0.53; O 0.00 -0.33 0.53", "film's_atoms_within_4_Å_of_that_centre": "H -0.12 2.22 0.54; H 1.12 0.45 2.29; H -1.70 0.49 1.96; C 2.37 1.59 -0.02; C 1.06 -2.51 -0.98; C -2.33 -0.69 -1.59; C -0.03 -2.90 -0.28; C -2.79 -0.86 -0.33; C 2.84 0.54 1.01; C 3.00 -0.63 0.05; C -1.40 -2.70 -0.73; C 0.89 -1.91 -2.33; C 2.70 1.20 -1.28; C 0.47 3.13 0.63; H 0.28 1.98 2.59; C 2.19 0.32 2.43; C 3.05 -0.21 -1.24; C -1.67 -1.98 -2.07; H 0.10 -0.85 3.23; C -2.58 -2.24 0.18; C -0.38 -1.87 -2.90; H -2.37 -2.26 1.25; C 1.99 2.95 0.38; C -2.64 0.92 2.29; C -2.89 0.55 -2.13; C -3.80 0.19 0.02; H 0.33 3.53 1.63; C 2.34 -3.12 -0.38; C 3.33 -2.07 0.29; C 0.87 -1.57 3.54"}}, "cell 5": {"energy_above_the_free_gas_eV": {"r²SCAN+rVV10": -0.36, "rev-vdW-DF2": -0.39, "PBE0-D3(BJ)": -0.24, "r²SCAN": -0.12}, "r²SCAN+rVV10": {"zero-point_energy_above_the_free_gas's_eV": 0.0, "gas's_wavenumbers_per_cm": ["soft", 30, 40, 60, 70, 1490], "gas's_bonds_Å": [1.232], "nearest_contacts_Å": "O···H 2.67, O···H 2.69, O···H 2.79, O···H 2.80, O···H 2.80, O···H 2.90", "gas's_Bader_charge": -0.06, "gas's_share_of_its_free_spin": 0.97, "from_its_centre_to_the_untouched_film's_nearest_atom_Å": 2.88, "film's_largest_move_Å": "H 0.01", "film's_strain_energy_eV": 0.0, "film's_bonds_changed": "none", "gas's_atoms_from_its_centre_Å": "O -0.20 0.52 0.27; O 0.20 -0.52 -0.27", "film's_atoms_within_4_Å_of_that_centre": "H -0.61 -2.47 1.37; H -0.72 -0.48 2.83; H 2.57 0.33 -1.49; H 1.78 2.18 1.02; H -0.71 -0.38 -2.91; H 0.82 0.87 -2.78; H -1.89 1.79 -1.81; H 1.01 0.70 3.07; H -2.80 1.89 0.21; H 0.35 -3.40 -0.44; H -1.79 2.06 2.37; C 2.41 -0.86 2.69; H -0.59 1.28 3.49; C 1.68 1.50 -3.04; C -0.25 -3.16 2.14; C 2.92 0.94 -2.33; H -2.01 -3.30 0.19; C 2.05 0.51 3.31; C 2.78 2.36 1.46; C 1.70 -2.03 2.90; C -0.74 -1.15 3.70; H -1.65 -3.08 -1.83; H 1.16 3.32 -1.83"}}}, "notes_on_the_results": {"doubts": ["At cell 3's lowest site, r²SCAN+rVV10's gap is only 0.15 eV, so another electronic state may be lower.", "At cell 5's lowest site, r²SCAN+rVV10's gap is only 0.19 eV, so another electronic state may be lower."]}, "run_times": ["r²SCAN+rVV10 relaxation and vibrations of the free gas, in VASP (2 atoms): 442 s on 16 vCPUs (AMD EPYC).", "single points in r²SCAN+rVV10, then rev-vdW-DF2, then r²SCAN, then PBE0-D3(BJ), in VASP, 16 runs (2 to 152 atoms): 340 to 3,625 s each on 16 vCPUs (AMD EPYC, Intel Xeon).", "r²SCAN+rVV10 relaxation of the film alone, in VASP, 9 runs (150 atoms): 154 to 274 s each on 16 vCPUs (AMD EPYC, Intel Xeon).", "the search for sites and paths with the learned potential PET-MAD-S 1.6, 5 runs (152 atoms): 4,060 to 10,696 s each on 16 vCPUs (AMD EPYC).", "r²SCAN+rVV10 relaxation of the gas at a site, in VASP, 12 runs (152 atoms): 361 to 1,982 s each on 16 vCPUs (AMD EPYC, Intel Xeon).", "r²SCAN+rVV10 search for the saddle at a top, in VASP, 10 runs (152 atoms): 653 to 6,496 s each on 16 vCPUs (AMD EPYC, Intel Xeon).", "r²SCAN+rVV10 relaxations from both sides of the highest top, in VASP, 5 runs (152 atoms): 1,686 to 14,511 s each on 16 vCPUs (AMD EPYC).", "single points in r²SCAN+rVV10, in VASP, 10 runs (150 atoms): 184 to 304 s each on 16 vCPUs (AMD EPYC, Intel Xeon).", "r²SCAN+rVV10 vibrations of the gas in the held film, in VASP, 10 runs (152 atoms): 1,270 to 6,339 s each on 16 vCPUs (AMD EPYC, Intel Xeon)."]}